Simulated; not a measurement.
{"material": "ZrO2 with Y on 6.25% of the cation sites and compensating vacancies on 1.56% of the O sites, as a (111) film at -1% biaxial strain", "series": ["Fluorite oxides with 2 Y on cation sites and 1 anion vacancy, in a cell of 32 formula units, as a (111) film at -1% strain: the host changes", "ZrO2 with 2 X on cation sites and 1 anion vacancy, in a cell of 32 formula units, as a (111) film at -1% strain: the element X changes", "ZrO2 with 2 Y on cation sites and 1 anion vacancy, in a cell of 32 formula units, as a (111) film: the strain changes"], "method": "Plane-wave PAW DFT in our DFT code, with static nuclei, in a neutral periodic cell of 32 formula units, Zr30Y2O63. Structures were searched with the learned potential PET-MAD, which also proposed the steps, and relaxed on r²SCAN+rVV10's forces at the k-point (¼, ¼, ¼). Values in r²SCAN, PBEsol and LDA are each relaxed again in that functional, on its own lattice, and HSE06's are single points on the r²SCAN+rVV10 structures. Energies, gaps and charges are taken on four k-points that include Γ, after a search for lower electronic states, which also tries spin in the main method, and in the others if the gap is narrow. A gap is between the last filled and the first empty level there, a defect's included. The smooth cutoff is centred at 570 eV, or 510 eV in HSE06. The film is a bulk cell with no surfaces, whose plane is held at this strain from the same composition's stress-free polar phase (positive is tensile). It can stretch and shear out of that plane. The polar phase's long axis is a, its polar and spacer layers alternate along b, and its polar axis is c. Space groups are those of the pure oxides. The starting state was tested for a plateau by relaxing its atoms further, towards 0.001 eV/Å, and then its cell if they moved, and any fall of over 0.5 meV per formula unit was kept. The reversed states and any minimum on a route weren't tested so. The cations are in one fixed quasi-random arrangement. Coordinations are Hoppe's effective ones, with their weighted bond lengths. The dopants' and vacancies' sites aren't searched again in the reversed state, so it can differ in energy. Uniform reversal is a climbing elastic band on which the rows of anions along c are held in step, as is the ions' net shift along a and b. The atoms are otherwise free. A barrier is its top over the starting state. That top wasn't tested for a second unstable direction, so a lower way may lie beside it. The polarisation is half the charge that a reversal moves along c, by Berry phases. Those phases, and the images' and the reversed state's energies, are at (¼, ¼, ¼). The steepest slope is the field along c at which the band's own path would run downhill throughout. Nothing is relaxed in a field, so it only estimates the intrinsic coercive field. Real films switch by nuclei and moving walls, at lower fields. The free path holds no atoms, and its barrier depends on the cell's size. It was searched with PET-MAD, on which its way between the saddles rests. The other methods have only the saddle that is highest in the main one.", "known_errors": ["The checks against measurements give mean differences, for r²SCAN+rVV10 unless another method is named. Our marks were set beforehand. A value's is in brackets, and changes between compositions or stresses have to be within 50% of their size, with 80% going the right way.", "The polarisation by the tetragonal route, against spontaneous ones inferred from Y-doped HfO2 films: 12% off on 3 values (mark 20%). This met our marks.", "That polarisation, against √3 times the remanent one of (111) HfO2 films with Ce, Y or Zr: 2.1 times as large on 5 values (mark 20%); the changes are 46% off; 2 of 2 go the right way. This missed our marks. A remanent value counts only the part of a film that is polar and switches.", "The steepest slope of a uniform reversal's energy against its polarisation, on the route where it's least, against the coercive fields along c of (111) HfO2 films with Ce, Y or Zr: 7.7 times as large on 5 values (mark 50%). This missed our marks. Films switch by nuclei and moving walls.", "Barriers have no measured values. Other dopants weren't checked, nor the effects of vacancies or strain.", "VASP's r²SCAN+rVV10 differs by 4% on 22 barriers (of 74 meV per formula unit on average).", "In undoped crystals, on 24 barriers (of 106 meV per formula unit on average), the differences from the RPA are 5% for r²SCAN+rVV10, 7% for r²SCAN, 5% for PBEsol, 9% for LDA and 12% for HSE06.", "The free path is searched twice, the second time harder, and the lower sound one is kept. ", "Our DFT code warns that the Berry phases' mesh is coarse, but 2×2×4 k-points changed 15 polarisations by 0.3% at most.", "Another quasi-random arrangement of the dopants changed 48 uniform barriers by 11% on average, and 37 meV per formula unit at most."], "starting_state": {"r²SCAN+rVV10": {"a_b_c_A": [5.253, 5.06, 5.103], "angles_deg": [89.1, 89.3, 89.3], "volume_per_cation_site_A3": 33.9, "by_element": {"Y": {"coordination": 6.4, "bond_A": 2.253, "bader_charge_e": 2.24}, "Zr": {"coordination": 6.7, "bond_A": 2.138, "bader_charge_e": 2.69}, "O": {"coordination": 3.4, "bond_A": 2.141, "bader_charge_e": -1.35}}, "mean_anion_shifts_from_fluorite_A": {"tetragonal_along_a": 0.34, "polar_along_c": 0.274, "antipolar_along_c": 0.267}, "mean_stress_in_the_plane_GPa": -3.5}, "gap_eV": {"r²SCAN+rVV10": 3.71, "HSE06": 4.81}}, "uniform_reversal": {"by the tetragonal structure": {"motion": "The threefold oxygens go back through their fluorite sites, and the same layers end polar.", "barrier_meV_per_formula_unit": {"r²SCAN+rVV10": 32.4, "r²SCAN": 32.0, "PBEsol": 31.4, "HSE06": 31.0}, "polarisation_uC_per_cm2": {"r²SCAN+rVV10": 49.7, "r²SCAN": 48.0, "PBEsol": 50.4, "LDA": 51.5}, "steepest_slope_as_a_field_there_and_back_MV_per_cm": {"r²SCAN+rVV10": [7.0, 5.7], "r²SCAN": [7.2, 5.5], "PBEsol": [6.9, 5.8], "LDA": [9.2, 7.8]}, "reversed_state's_energy_meV_per_formula_unit": {"r²SCAN+rVV10": 15.5, "r²SCAN": 15.2, "PBEsol": 14.1, "LDA": 13.8}, "r²SCAN+rVV10": {"tetragonal_minimum": "yes", "polarisation_normal_to_the_film_uC_per_cm2": 29.2, "anions'_mean_travel_against_the_cations_A": 0.541, "effective_charge_of_an_anion_over_that_travel_e": -1.97, "images": {"charge_switched_uC_per_cm2": [0.0, 6.4, 13.9, 23.8, 29.9, 37.7, 48.3, 59.1, 69.0, 77.8, 85.6, 92.6, 99.3], "energy_meV_per_formula_unit": [0.0, 4.8, 15.5, 22.6, 20.0, 12.1, 5.4, 13.7, 26.9, 32.4, 28.1, 19.8, 15.5], "largest_force_left_eV_per_A": 0.03}}, "top": {"r²SCAN+rVV10": {"a_b_c_A": [5.247, 5.084, 5.092], "angles_deg": [89.0, 89.4, 89.2], "volume_per_cation_site_A3": 33.95, "by_element": {"Y": {"coordination": 6.6, "bond_A": 2.255, "bader_charge_e": 2.24}, "Zr": {"coordination": 6.4, "bond_A": 2.135, "bader_charge_e": 2.69}, "O": {"coordination": 3.3, "bond_A": 2.141, "bader_charge_e": -1.35}}, "mean_anion_shifts_from_fluorite_A": {"tetragonal_along_a": 0.29, "polar_along_c": -0.142, "antipolar_along_c": -0.115}, "mean_stress_in_the_plane_GPa": -3.2}, "gap_eV": {"r²SCAN+rVV10": 4.06, "HSE06": 5.16}}}, "with the layers changing roles": {"motion": "The spacer layers turn polar as the polar ones turn into spacers. Halfway is the Pbcn structure, or the tetragonal one where the antipolar shift vanishes.", "barrier_meV_per_formula_unit": {"r²SCAN+rVV10": 34.2, "r²SCAN": 33.4, "PBEsol": 33.4, "HSE06": 32.6}, "polarisation_uC_per_cm2": {"r²SCAN+rVV10": 49.8, "r²SCAN": 47.8, "PBEsol": 50.2, "LDA": 51.7}, "steepest_slope_as_a_field_there_and_back_MV_per_cm": {"r²SCAN+rVV10": [7.2, 5.4], "r²SCAN": [6.8, 5.1], "PBEsol": [7.1, 5.1], "LDA": [9.2, 7.2]}, "reversed_state's_energy_meV_per_formula_unit": {"r²SCAN+rVV10": 17.9, "r²SCAN": 17.7, "PBEsol": 18.3, "LDA": 19.2}, "antipolar_shift_near_halfway_A": {"r²SCAN+rVV10": 0.02, "r²SCAN": 0.02, "PBEsol": 0.01, "LDA": 0.02}, "r²SCAN+rVV10": {"polarisation_normal_to_the_film_uC_per_cm2": 29.3, "anions'_mean_travel_against_the_cations_A": 0.542, "effective_charge_of_an_anion_over_that_travel_e": -1.98, "images": {"charge_switched_uC_per_cm2": [0.0, 8.3, 16.8, 25.8, 33.7, 40.9, 46.3, 51.7, 59.0, 68.0, 77.9, 88.7, 99.6], "energy_meV_per_formula_unit": [0.0, 7.5, 19.8, 24.0, 19.3, 12.8, 9.5, 9.5, 15.7, 27.6, 34.3, 26.7, 17.9], "largest_force_left_eV_per_A": 0.03}}, "top": {"r²SCAN+rVV10": {"a_b_c_A": [5.24, 5.09, 5.092], "angles_deg": [88.9, 89.5, 89.2], "volume_per_cation_site_A3": 33.94, "by_element": {"Y": {"coordination": 6.7, "bond_A": 2.264, "bader_charge_e": 2.24}, "Zr": {"coordination": 6.4, "bond_A": 2.133, "bader_charge_e": 2.69}, "O": {"coordination": 3.3, "bond_A": 2.139, "bader_charge_e": -1.35}}, "mean_anion_shifts_from_fluorite_A": {"tetragonal_along_a": 0.291, "polar_along_c": -0.141, "antipolar_along_c": 0.128}, "mean_stress_in_the_plane_GPa": -3.5}, "gap_eV": {"r²SCAN+rVV10": 4.01, "HSE06": 5.11}}}, "across the cation planes": {"motion": "The threefold oxygens go on through a plane of cations, by the Pbcm structure. That moves charge the opposite way to the other two routes.", "barrier_meV_per_formula_unit": {"r²SCAN+rVV10": 127.8, "r²SCAN": 139.3, "PBEsol": 131.3, "LDA": 129.8, "HSE06": 159.2}, "polarisation_uC_per_cm2": {"r²SCAN+rVV10": 65.8, "r²SCAN": 67.0, "PBEsol": 65.8, "LDA": 66.2}, "steepest_slope_as_a_field_there_and_back_MV_per_cm": {"r²SCAN+rVV10": [15.0, 13.5], "r²SCAN": [15.4, 14.5], "PBEsol": [15.2, 14.1], "LDA": [15.8, 14.3]}, "reversed_state's_energy_meV_per_formula_unit": {"r²SCAN+rVV10": 5.0, "r²SCAN": 5.2, "PBEsol": 5.0, "LDA": 4.8}, "r²SCAN+rVV10": {"polarisation_normal_to_the_film_uC_per_cm2": 38.8, "anions'_mean_travel_against_the_cations_A": 0.705, "effective_charge_of_an_anion_over_that_travel_e": -2.01, "images": {"charge_switched_uC_per_cm2": [0.0, 7.4, 17.6, 30.6, 46.8, 65.0, 83.5, 100.1, 114.0, 124.1, 131.7], "energy_meV_per_formula_unit": [0.0, 6.2, 31.7, 72.2, 110.7, 127.7, 111.5, 72.4, 33.3, 10.9, 5.0], "largest_force_left_eV_per_A": 0.06}}, "top": {"r²SCAN+rVV10": {"a_b_c_A": [5.293, 5.009, 5.024], "angles_deg": [90.6, 89.7, 89.4], "volume_per_cation_site_A3": 33.3, "by_element": {"Y": {"coordination": 6.2, "bond_A": 2.265, "bader_charge_e": 2.23}, "Zr": {"coordination": 6.1, "bond_A": 2.122, "bader_charge_e": 2.67}, "O": {"coordination": 3.1, "bond_A": 2.116, "bader_charge_e": -1.34}}, "mean_anion_shifts_from_fluorite_A": {"tetragonal_along_a": 0.359, "polar_along_c": 0.613, "antipolar_along_c": 0.613}, "mean_stress_in_the_plane_GPa": -1.9}, "gap_eV": {"r²SCAN+rVV10": 3.63, "HSE06": 4.68}}}}, "easiest_uniform_route": {"r²SCAN+rVV10": "by the tetragonal structure or with the layers changing roles (within 2 meV)", "r²SCAN": "by the tetragonal structure or with the layers changing roles (within 2 meV)", "PBEsol": "by the tetragonal structure or with the layers changing roles (within 2 meV)", "HSE06": "by the tetragonal structure or with the layers changing roles (within 2 meV)"}, "lowest_free_path_found": {"search": "PET-MAD relaxed 14 paths, towards 3 reversed states. The one that was kept, by its r²SCAN+rVV10 top, began as the route by the tetragonal structure, taken as a moving front. It has 2 high summits in PET-MAD, of which r²SCAN+rVV10 refined 1.", "barrier_meV_per_formula_unit": {"r²SCAN+rVV10": 28.5, "r²SCAN": 28.4, "PBEsol": 27.4, "LDA": 23.2, "HSE06": 27.6}, "r²SCAN+rVV10": {"barrier_eV_per_cell": 0.91, "barrier_over_the_lowest_uniform_one": 0.88, "rows_of_oxygen_at_the_top": {"under a fifth of the way": 0, "on their way": 6, "over four fifths of the way": 2}}, "top": {"r²SCAN+rVV10": {"a_b_c_A": [5.241, 5.087, 5.097], "angles_deg": [88.9, 89.5, 89.2], "volume_per_cation_site_A3": 33.96, "by_element": {"Y": {"coordination": 6.6, "bond_A": 2.256, "bader_charge_e": 2.24}, "Zr": {"coordination": 6.5, "bond_A": 2.136, "bader_charge_e": 2.69}, "O": {"coordination": 3.3, "bond_A": 2.142, "bader_charge_e": -1.35}}, "mean_anion_shifts_from_fluorite_A": {"tetragonal_along_a": 0.292, "polar_along_c": -0.149, "antipolar_along_c": -0.119}, "mean_stress_in_the_plane_GPa": -3.0}, "gap_eV": {"r²SCAN+rVV10": 4.12, "HSE06": 5.23}}}, "changes": {"from": "ZrO2 with Y on 6.25% of the cation sites and compensating vacancies on 1.56% of the O sites, as a (111) film at 0% biaxial strain", "the barrier to uniform reversal by the tetragonal structure, in meV per formula unit": {"r²SCAN+rVV10": 0.2, "r²SCAN": 0.1, "PBEsol": -0.3, "LDA": -0.9, "HSE06": -0.6, "methods_agree_on_the_sign": "too close to tell"}, "the barrier to uniform reversal with the layers changing roles, in meV per formula unit": {"r²SCAN+rVV10": 1.3, "r²SCAN": 1.3, "PBEsol": 1.0, "LDA": 0.8, "HSE06": 0.8, "methods_agree_on_the_sign": "too close to tell"}, "the barrier to uniform reversal across the cation planes, in meV per formula unit": {"r²SCAN+rVV10": -7.0, "r²SCAN": -6.2, "PBEsol": -6.1, "LDA": -7.5, "HSE06": -5.7, "methods_agree_on_the_sign": "yes"}, "the barrier on the lowest free path found, in meV per formula unit": {"r²SCAN+rVV10": -0.1, "r²SCAN": -0.2, "PBEsol": -0.5, "LDA": -0.9, "HSE06": -0.5, "methods_agree_on_the_sign": "too close to tell"}, "the polarisation that reverses by the tetragonal structure, in μC/cm²": {"r²SCAN+rVV10": 1.7, "r²SCAN": 1.8, "PBEsol": 1.6, "LDA": 1.2, "methods_agree_on_the_sign": "yes"}, "the polarisation that reverses across the cation planes, in μC/cm²": {"r²SCAN+rVV10": -0.8, "r²SCAN": -0.8, "PBEsol": -0.6, "LDA": -0.6, "methods_agree_on_the_sign": "yes"}}, "r²SCAN+rVV10_structure_at_the_top_by_the_tetragonal_structure": {"cell_A": [[10.493, 0.116, 0.064], [0.038, 10.167, 0.064], [0.038, 0.116, 10.184]], "fractional_positions": {"Y": "0.9897 0.0055 0.0251; 0.2520 0.5079 0.2814", "Zr": "0.9903 0.0065 0.5288; 0.0139 0.2453 0.2776; 0.0025 0.2522 0.7759; 0.9937 0.5081 0.0296; 0.9904 0.5045 0.5250; 0.0109 0.7497 0.2739; 0.0071 0.7445 0.7780; 0.2572 0.0044 0.2770; 0.2571 0.0021 0.7747; 0.2345 0.2365 0.0112; 0.2401 0.2455 0.5305; 0.2593 0.5077 0.7824; 0.2426 0.7513 0.0277; 0.2395 0.7425 0.5295; 0.4925 0.0053 0.0251; 0.4882 0.0042 0.5257; 0.5122 0.2394 0.2839; 0.5003 0.2496 0.7783; 0.5111 0.5123 0.0145; 0.4914 0.5049 0.5240; 0.5092 0.7421 0.2759; 0.5034 0.7513 0.7717; 0.7651 0.0090 0.2837; 0.7582 0.0096 0.7785; 0.7370 0.2482 0.0331; 0.7406 0.2458 0.5331; 0.7626 0.5068 0.2793; 0.7617 0.5109 0.7789; 0.7429 0.7559 0.0263; 0.7418 0.7479 0.5261", "O": "0.1429 0.1216 0.1492; 0.1079 0.1093 0.3962; 0.1411 0.1101 0.6452; 0.1134 0.1255 0.8934; 0.1110 0.3693 0.1304; 0.1592 0.3506 0.3855; 0.0816 0.3556 0.6247; 0.1570 0.3636 0.8735; 0.1401 0.6229 0.1408; 0.1055 0.6198 0.4020; 0.1432 0.6089 0.6491; 0.1102 0.6168 0.8973; 0.0976 0.8617 0.1360; 0.1729 0.8566 0.3776; 0.0817 0.8545 0.6247; 0.1590 0.8611 0.8772; 0.3898 0.1559 0.1442; 0.3576 0.1342 0.4013; 0.3924 0.1322 0.6523; 0.3560 0.1268 0.8958; 0.4172 0.3896 0.3716; 0.3366 0.3866 0.6346; 0.3985 0.3799 0.9077; 0.3984 0.6187 0.1469; 0.3643 0.6433 0.4060; 0.3936 0.6298 0.6537; 0.3621 0.6333 0.8999; 0.3368 0.8991 0.1206; 0.4234 0.9002 0.3653; 0.3352 0.8877 0.6245; 0.4101 0.8903 0.8750; 0.6396 0.1112 0.1531; 0.6135 0.1111 0.4063; 0.6379 0.1184 0.6550; 0.6027 0.1312 0.9049; 0.5731 0.3600 0.1314; 0.6697 0.3542 0.3761; 0.5830 0.3594 0.6303; 0.6537 0.3789 0.8873; 0.6501 0.6151 0.1432; 0.6093 0.6096 0.3949; 0.6431 0.6142 0.6448; 0.6131 0.6305 0.8927; 0.5790 0.8528 0.1211; 0.6690 0.8524 0.3688; 0.5835 0.8580 0.6229; 0.6548 0.8756 0.8823; 0.8851 0.1474 0.1558; 0.8610 0.1401 0.4048; 0.8922 0.1374 0.6514; 0.8495 0.1447 0.8971; 0.8357 0.3983 0.1201; 0.9193 0.3984 0.3690; 0.8333 0.3939 0.6265; 0.9141 0.3985 0.8746; 0.8968 0.6374 0.1516; 0.8565 0.6365 0.4011; 0.8934 0.6379 0.6500; 0.8589 0.6372 0.9022; 0.8314 0.8923 0.1301; 0.9215 0.8985 0.3716; 0.8265 0.9019 0.6145; 0.9047 0.8890 0.8645"}}, "run_times": ["tighter r²SCAN+rVV10 relaxations of the phases in our DFT code, 5 runs (95 atoms): 41 to 126 s each on 8 vCPUs (AMD EPYC, Intel Xeon).", "one route's r²SCAN+rVV10 relaxations and elastic bands in our DFT code, with starts and steps from PET-MAD, 3 runs (95 atoms): 840 to 1,281 s each on 8 vCPUs (AMD EPYC, Intel Xeon).", "a search for paths with PET-MAD, and its r²SCAN+rVV10 saddles in our DFT code, 2 runs (95 atoms): 828 to 1,278 s each on 16 vCPUs (AMD EPYC, Intel Xeon).", "r²SCAN+rVV10 single points in our DFT code, with a search for lower electronic states and Bader charges (95 atoms): 1,841 s on 8 vCPUs (AMD EPYC 9755).", "the phases, bands and saddle relaxed again in r²SCAN, in our DFT code, with steps from PET-MAD (95 atoms): 3,993 s on 8 vCPUs (Intel Xeon).", "tighter r²SCAN relaxations of the phases in our DFT code (95 atoms): 328 s on 8 vCPUs (Intel Xeon).", "r²SCAN single points in our DFT code, with a search for lower electronic states (95 atoms): 2,244 s on 8 vCPUs (Intel Xeon).", "the phases, bands and saddle relaxed again in PBEsol, in our DFT code, with steps from PET-MAD (95 atoms): 802 s on 8 vCPUs (AMD EPYC).", "tighter PBEsol relaxations of the phases in our DFT code (95 atoms): 437 s on 8 vCPUs (Intel Xeon).", "PBEsol single points in our DFT code, with a search for lower electronic states (95 atoms): 204 s on 8 vCPUs (AMD EPYC 9755).", "the phases, bands and saddle relaxed again in LDA, in our DFT code, with steps from PET-MAD (95 atoms): 1,748 s on 8 vCPUs (Intel Xeon).", "tighter LDA relaxations of the phases in our DFT code (95 atoms): 216 s on 8 vCPUs (Intel Xeon).", "LDA single points in our DFT code, with a search for lower electronic states (95 atoms): 232 s on 8 vCPUs (AMD EPYC 9755).", "HSE06 single points in our DFT code, with a search for lower electronic states (95 atoms): 2,419 s on 16 vCPUs (Intel Xeon).", "r²SCAN+rVV10 single points in our DFT code, with a search for lower electronic states and Berry phases (95 atoms): 1,580 s on 8 vCPUs (AMD EPYC).", "r²SCAN single points in our DFT code, with a search for lower electronic states and Berry phases (95 atoms): 1,656 s on 8 vCPUs (AMD EPYC).", "PBEsol single points in our DFT code, with a search for lower electronic states and Berry phases (95 atoms): 1,202 s on 8 vCPUs (Intel Xeon).", "LDA single points in our DFT code, with a search for lower electronic states and Berry phases (95 atoms): 1,397 s on 8 vCPUs (Intel Xeon)."]}